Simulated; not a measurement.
{"formula": "Sc2CSb", "space_group": "P6_3/mmc", "property": "electric field gradients and quadrupole couplings", "method": {"name": "r²SCAN", "program": "dft", "known_error": "In our tests on 74 crystals, 83 quadrupole couplings of various elements lay typically 10% from the measured ones, and within 25% four times in five, though small ones can be far off."}, "notes": ["The gradients are for atoms at rest. Vzz is the tensor's principal value of largest size. A coupling is the size of eQVzz/h, for the isotope's tabulated quadrupole moment Q (Stone, IAEA, INDC(NDS)-0833, 2021).", "Spin–orbit coupling is left out, which can move the gradients at and beside Sb. In our tests it moved some heavy elements' by next to nothing, and Bi's in Bi₂Se₃ by over half."], "caution": "Some of these results are doubtful; see the notes after them.", "structure": {"cell": {"a": 3.42, "c": 14.209}, "sites": [["Sc", "4f", "1/3", "2/3", 0.5841], ["C", "2a", 0, 0, 0], ["Sb", "2c", "1/3", "2/3", 0.25]], "relaxed_in": "r²SCAN", "starting_structure": "a calculated one, made by putting other elements into a structure from the Materials Project or the Crystallography Open Database and relaxing it with the learned potential PET-OMat"}, "values": {"sites": {"Sc": {"Vzz_1e21_V_per_m2": 1.2, "asymmetry": 0.0, "isotope": "45Sc", "quadrupole_coupling_size_MHz": 6.39, "highest_NQR_line_MHz": 1.37}, "C": {"Vzz_1e21_V_per_m2": 0.41, "asymmetry": 0.0}, "Sb": {"Vzz_1e21_V_per_m2": -34.4, "asymmetry": 0.0, "Vzz_axis": "along c", "isotope": "121Sb", "quadrupole_coupling_size_MHz": 451, "highest_NQR_line_MHz": 135}}}, "ground_state": {"method": "r²SCAN", "program": "dft", "energy_above_hull_meV_per_atom": 5, "magnetic_order": "none"}, "notes_on_the_results": {"notes": ["By Löwdin's projections, Sb's p orbital along the axis of Vzz holds 1.47 electrons, and the two across it 1.11 each on average. These counts move charge from anions to cations, so they compare only between sites with like neighbours, and to about 0.03 electron. In our tests such counts followed large changes of a gradient, but not always those of about 10%.", "At Sc and C, a coarser mesh of k-points may change the gradient by up to a quarter, or by 0.04 × 10²¹ V/m² where it is small."]}, "run_times": {"this_property": ["r²SCAN single point with electric field gradients (8 atoms, 3,456 k-points): 8 s on 16 vCPUs (AMD EPYC).", "r²SCAN single point with electric field gradients (8 atoms, 1,805 k-points): 15 s on 4 vCPUs (AMD EPYC).", "r²SCAN single point (8 atoms, 900 k-points): 16 s on 4 vCPUs (AMD EPYC).", "Together these used 4.2 vCPU-minutes."]}}